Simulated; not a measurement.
{"formula": "In2GeSe4", "space_group": "C2/m", "property": "surface energy and band edges", "of": {"face": "(1 1 0)", "termination": "Se, with In at 0.36 Å beneath it as cut"}, "method": {"name": "r²SCAN+rVV10 on a slab, with HSE06 for the band edges that are marked so", "program": "dft", "known_error": "In our tests on ten faces, ionisation energies were on average 0.4 eV off in HSE06 and 0.8 in r²SCAN, and up to 1.1 and 1.7 too low (MgO), and seven faces' affinities 0.3 and 0.4 eV off on average, and up to 0.9 and 1.2; the surface energy is untested."}, "notes": ["The cut breaks 8.8 In–Se (2.70 to 2.91 Å) and 4.4 Ge–Se (2.81 Å) bonds per nm², for the two new faces together.", "The slab is bare and stoichiometric. A learned potential (PET-OMat) chose its cut and starting positions, from which r²SCAN+rVV10 relaxed it, with its middle held. A reconstruction may have been missed."], "caution": "The crystal's structure or ground state is in some doubt; see the notes after the results.", "values": {"surface_energy_J_per_m2": 0.37, "ionisation_energy_eV": 5.14, "electron_affinity_eV": 4.87, "ionisation_energy_hse06_eV": 5.28, "electron_affinity_hse06_eV": 4.73, "gap_at_face_eV": 0.27, "tensile_surface_stress_averaged_over_directions_N_per_m": -0.3, "outer_atoms_move_out_from_slab_middle_A": {"Se": 0.03}}, "structure": {"cell": {"a": 14.169, "b": 3.993, "c": 6.787, "beta": 114.85}, "sites": [["In", "4i", 0.27, 0, 0.2872], ["Ge", "2a", 0, 0, 0], ["Se", "4i", 0.1206, 0, 0.4467], ["Se", "4i", 0.3637, 0, 0.0131]], "relaxed_in": "r²SCAN+rVV10", "starting_structure": "a calculated one from the Alexandria database", "slab": {"atoms": 42, "thickness_A": 22.9, "surface_cell": {"a": 6.79, "b": 7.36, "gamma": 113.9}}}, "ground_state": {"method": "r²SCAN+rVV10", "program": "dft", "energy_above_hull_meV_per_atom": 64, "magnetic_order": "none"}, "notes_on_the_results": {"notes": ["Another cut of this face gives 0.42 J/m².", "The remaining notes are on the crystal's structure and ground state.", "In r²SCAN+rVV10, a gap as narrow as this crystal's is often half the real one, or less."]}, "run_times": {"this_property": ["The learned potential PET-OMat, first guess at the structure, which DFT may not use (7 atoms): 6 s on 4 vCPUs (AMD EPYC).", "The learned potential PET-OMat, screening and relaxations of candidate slabs, 3 runs (at most 128 atoms): from 48 s (1 face) to 6.5 min (15 faces) on 16 vCPUs (AMD EPYC), summing to 8.5 min.", "r²SCAN+rVV10 relaxation in a fixed cell (28 atoms, 12 k-points, cell with vacuum, 7 steps): 2.2 min on 4 vCPUs (Intel Xeon Platinum 8488C).", "r²SCAN+rVV10 single point, 4 runs: from 9 s (7 atoms, 180 k-points) to 44 s (28 atoms, 20 k-points, cell with vacuum) on 4 vCPUs, summing to 93 s.", "r²SCAN+rVV10 relaxation in a fixed cell, 7 runs (cell with vacuum): from 26 s (28 atoms, 12 k-points, 6 steps) to 3.7 min (84 atoms, 8 k-points, 9 steps) on 16 vCPUs (AMD EPYC), summing to 9.4 min.", "r²SCAN+rVV10 single point, 12 runs: from 12 s (28 atoms, 9 k-points, cell with vacuum) to 1.8 min (84 atoms, 15 k-points, cell with vacuum) on 16 vCPUs (AMD EPYC), summing to 8.0 min.", "r²SCAN+rVV10 single point with band energies, 4 runs (cell with vacuum): from 61 s (42 atoms, 20 k-points, bands at 20 k-points) to 4.0 min (84 atoms, 15 k-points, bands at 17 k-points) on 16 vCPUs (AMD EPYC), summing to 7.5 min.", "r²SCAN+rVV10 single point with band energies, 2 runs (7 atoms, bands at 1 k-point): 10 s (108 k-points) and 11 s (135 k-points) on 4 vCPUs (AMD EPYC).", "HSE06 single point with band energies, 2 runs (7 atoms, 108 k-points): 25 s (bands at 5 k-points) and 48 s (bands at 8 k-points) on 16 vCPUs.", "HSE06 single point, 4 runs (cell with vacuum): from 77 s (28 atoms, 9 k-points) to 9.4 min (56 atoms, 6 k-points) on 16 vCPUs (AMD EPYC), summing to 14 min.", "Together these used 13 vCPU-hours.", "These runs were for 4 cuts of its faces together."]}}